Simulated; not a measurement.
{"formula": "BiCu3S3", "space_group": "P2_12_12_1", "property": "the optical frequencies, with the atoms that move in each", "method": {"name": "lattice dynamics at Γ, starting from the crystal as relaxed in SCAN", "program": "VASP 6.6.1", "run_in": "SCAN", "as_run": ["VASP calculated the vibrations at Γ from displacements in SCAN, for the relaxed crystal."], "in_general": "The harmonic frequencies at the zone centre of the primitive cell are calculated in the ground state's own method and magnetic order, for a metal or an insulator. They leave out the longitudinal shift, anharmonicity and the rest of the zone, so they can't show that a crystal is stable. Against 15 or more crystals' measurements, r²SCAN's and HSE06's highest frequency was typically 2 or 3% off, more if soft. Our DFT code gives the force constants, or VASP the forces on displaced atoms, from which our own scripts take them. The scripts impose the crystal's symmetry and the acoustic sum rule, and find the modes."}, "notes": ["VASP calculated the vibrations at Γ from displacements in SCAN, for the relaxed crystal."], "caution": "Some of these results are doubtful; see the notes after them.", "structure": {"cell": {"a": 6.735, "b": 7.516, "c": 10.475}, "sites": [["Bi", "4a", 0.1329, 0.1836, 0.2616], ["Cu", "4a", 0.0302, 0.5503, 0.5476], ["Cu", "4a", 0.0744, 0.1953, 0.598], ["Cu", "4a", 0.1365, 0.3571, 0.9143], ["S", "4a", 0.0819, 0.8048, 0.4276], ["S", "4a", 0.0973, 0.8225, 0.0653], ["S", "4a", 0.107, 0.5552, 0.7545]], "relaxed_in": "SCAN", "starting_structure": "a measured one from the Crystallography Open Database"}, "values": {"lowest_optical_vibration_at_Γ_in_cm⁻¹": 13, "highest_vibration_at_Γ_without_the_longitudinal_shift_in_cm⁻¹": 355}, "notes_on_the_results": {"notes": ["Optical vibrations at Γ in cm⁻¹, each with the element that has the largest share of its kinetic energy: 13 (63% Cu), 24 (75% Cu), 26 (88% Cu), 30 (87% Cu), 35 (57% Cu), 41 (73% Bi), 47 (65% Bi), 48 (75% Bi), 49 (66% Bi), 50 (76% Cu), 54 (56% Bi), 54 (47% Bi), 55 (68% Bi), 57 (58% Cu), 63 (76% Cu), 63 (72% Cu), 64 (73% Cu), 65 (76% Cu), 66 (70% Cu), 67 (78% Cu), 67 (51% Bi), 69 (46% Cu), 70 (46% Bi), 70 (48% Cu), 74 (82% Cu), 79 (64% Cu), 81 (51% Cu), 85 (82% Cu), 88 (67% Cu), 91 (84% Cu), 94 (86% Cu), 102 (81% Cu), 102 (91% Cu), 105 (86% Cu), 110 (85% Cu), 120 (75% Cu), 123 (65% Cu), 127 (69% Cu), 135 (89% Cu), 137 (86% Cu), 143 (81% Cu), 147 (84% Cu), 156 (78% Cu), 158 (79% Cu), 161 (80% Cu), 213 (70% S), 214 (67% S), 217 (72% S), 218 (76% S), 236 (78% S), 236 (85% S), 240 (76% S), 242 (77% S), 244 (80% S), 245 (70% S), 250 (83% S), 252 (72% S), 264 (89% S), 265 (84% S), 267 (76% S), 272 (89% S), 272 (78% S), 278 (85% S), 283 (91% S), 284 (86% S), 295 (87% S), 295 (88% S), 305 (90% S), 309 (84% S), 309 (80% S), 314 (92% S), 317 (91% S), 317 (90% S), 323 (87% S), 327 (83% S), 342 (88% S), 343 (93% S), 352 (86% S), 354 (87% S), 355 (83% S), 355 (85% S). In a polar crystal these are the transverse frequencies.", "The lowest frequency is too near zero to tell whether the crystal would distort, since for such a vibration a real one under 20 cm⁻¹ can't be told from an imaginary one.", "Each element's frequency in cm⁻¹, if one of its atoms moved in every primitive cell, all in step, with the other atoms held, as a root mean square over sites and directions: Bi 95, Cu 138 and S 265. The root mean square of all the frequencies at Γ, with the three acoustic ones as zero, is 199 cm⁻¹."], "on_the_method": {"caveats": ["The lowest frequency is too near zero to tell whether the crystal would distort, since for such a vibration a real one under 20 cm⁻¹ can't be told from an imaginary one."]}}, "run_times": {"this_calculation": ["VASP, SCAN forces in one displaced cell for Γ phonons, 42 runs (28 atoms, 54 k-points): 11 to 34 min each on 16 vCPUs, summing to 14 h."]}}